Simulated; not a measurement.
{"formula": "Ca2SnTe3", "space_group": "Immm", "property": "spin–orbit splittings at the band edges", "method": {"name": "r²SCAN with spin–orbit coupling", "program": "dft", "known_error": "In our tests on 11 semiconductors with no atom heavier than tellurium, r²SCAN's split-off energies were typically 5% under the measured ones (in Carrier and Wei, arXiv:cond-mat/0403409), while its gaps are usually too narrow, and its spin splittings have had only one test against measurement (Sakano et al., arXiv:1205.3005)."}, "notes": ["The bands, and so the gap, were made self-consistent with spin–orbit coupling, with no atom moved.", "The crystal has an inversion, which with time reversal keeps every level twofold, so no band's spins are split.", "Coordinates of k are in the reciprocal axes of the conventional cell.", "The remaining notes are on the crystal's structure and ground state.", "The gap in r²SCAN+rVV10 is typically 20 to 30% too narrow, by our tests."], "structure": {"cell": {"a": 4.493, "b": 6.347, "c": 13.545}, "sites": [["Ca", "4i", 0, 0, 0.3342], ["Sn", "2a", 0, 0, 0], ["Te", "2d", 0.5, 0, 0.5], ["Te", "4j", 0.5, 0, 0.1673]], "relaxed_in": "r²SCAN+rVV10", "starting_structure": "a calculated one from the Alexandria database"}, "values": {"r²SCAN_gap_without_the_coupling_eV": 1.33, "r²SCAN_gap_with_the_coupling_eV": 1.27, "valence_top_at": "near k = (0.06, 0.5, 0.5)", "conduction_bottom_at": "zone-boundary point k = (0.5, 0.5, 0)", "valence_spin_splitting_meV": 0, "valence_spin_splitting_coefficient_α_eV_Å": 0, "conduction_spin_splitting_meV": 0, "conduction_spin_splitting_coefficient_α_eV_Å": 0}, "ground_state": {"method": "r²SCAN+rVV10", "program": "dft", "energy_above_hull_meV_per_atom": 27, "magnetic_order": "none"}, "notes_on_the_results": {"notes": ["Without the coupling, neither edge is a threefold level that lies clear of the other bands, so no split-off energy is given."]}, "run_times": {"this_property": ["r²SCAN single point, 2 runs (6 atoms): 6 s (48 k-points) and 12 s (192 k-points) on 4 vCPUs (AMD EPYC).", "r²SCAN single point with band energies, 4 runs (6 atoms, 48 k-points): from 9 s (bands at 55 k-points) to 14 s (bands at 78 k-points) on 4 vCPUs (AMD EPYC), summing to 42 s.", "r²SCAN+SOC single point with band energies (6 atoms, 48 k-points, with a search for the band edges over many further k-points): 20 s on 16 vCPUs (AMD EPYC).", "Together these used 9.3 vCPU-minutes."]}}